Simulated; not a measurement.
{"material": "amorphous Si₄₈Ge₂₀Al₁₇Ca₁₅ oxide", "family": "silicate glasses and oxynitrides", "design": {"base": "Si", "second": "Al", "second_percent": 17, "third": "Ca", "third_percent": 15, "fourth": "Ge", "fourth_percent": 20, "nitrogen": 0}, "nominal_atomic_percent": {"Al": 6.15, "Ca": 5.42, "Ge": 7.23, "O": 63.83, "Si": 17.36}, "method": "The learned potential PET-MAD-S 1.6 cooled 6 melts of about 98 atoms (starting temperature 3600 to 4300 K) at 78 to 94 K/ps, with its pressure corrected to DFT's, to 45% of their starting temperature, and then to 300 K in a few ps. r²SCAN+rVV10 then relaxed each glass's atoms and volume at 0 K. Springs kept the hot anions from pairing. So fast a quench leaves more disorder than a real glass has, and the composition may really crystallise or unmix. VASP then calculated the cells in r²SCAN+rVV10 at one k-point, without spin. A cell counts as relaxed if no force is over 0.15 eV/Å. A learned potential proposes how the ions follow a strain or a field, and directions in which it slides are pinned. That can leave one cell's modulus a fifth too high. The moduli are Voigt's averages, an upper bound. Neighbours are counted within 1.32 times the cation's usual distance to its three nearest anions, and their means are over the cations. The mean bond length averages each kind of bond's median. The formation energy is from the elements' crystals and molecules, whose runs had their own cutoff and k-meshes, with no correction. The electrons' responses are plain r²SCAN's. The spectrum is of independent electrons on a finer mesh, with the empty bands raised by HSE06's shift. Tauc's line is fitted where α is 30,000 to 200,000 per cm, and no gap is given where it ends well below the cells' lowest transitions. The index is at 633 nm, from ε∞ in a finite field, with that spectrum's dispersion.", "check_against_measurements": {"summary": "Against measurements on dense films and bulk glasses of oxides and oxynitrides, this method's mean error, and its root-mean-square error in a change, were: density 1% low and 5% (45 cases); Young's modulus 18% low and 21% (29 cases); index 1% high and 3% (34 cases); dielectric constant κ 3% low and 37% (76 cases); Tauc gap 13% low and 23% (31 cases, and 1 with no value). Over amorphous materials of all sorts, they were 1% high and 2% for 50 bond lengths, and 1% high and 13% for 53 coordination numbers. No formation energy or thermal conductivity was compared.", "properties": {"density": {"bar": "met", "least_change_taken_as_resolved": "12%"}, "Young's modulus": {"bar": "missed, with an error in a change of 21% (23% among films), against a bar of 11% and 64% for predicting no change", "least_change_taken_as_resolved": "26%"}, "refractive index": {"bar": "missed, with an error in a change of 4.1% among films, against a bar of 3.5% and 19% for predicting no change", "least_change_taken_as_resolved": "7%"}, "dielectric constant κ": {"bar": "missed, with an error in a change of 37% (45% among films), against a bar of 15% and 90% for predicting no change", "least_change_taken_as_resolved": "45%"}, "Tauc gap": {"bar": "missed, with an error in a change of 23%, against a bar of 9% and 39% for predicting no change", "least_change_taken_as_resolved": "26%"}, "mean bond length": {"bar": "missed, with an error in a change of 2.7% among films, against a bar of 2% and 22% for predicting no change", "least_change_taken_as_resolved": "4%"}, "mean coordination number": {"bar": "missed, with an error in a change of 13% (15% among films), against a bar of 10% and 69% for predicting no change", "least_change_taken_as_resolved": "17%"}}}, "density_g_per_cm3": {"mean": 2.849, "standard_error": 0.015, "cells": 6}, "youngs_modulus_gpa": {"mean": 65.594, "standard_error": 3.399, "cells": 6}, "refractive_index": {"mean": 1.579, "standard_error": 0.003, "cells": 4}, "static_dielectric_constant": {"mean": 6.621, "standard_error": 0.242, "cells": 4}, "tauc_gap_ev": {"mean": 5.564, "standard_error": 0.108, "cells": 4}, "mean_coordination": {"mean": 4.371, "standard_error": 0.027, "cells": 6}, "mean_bond_length_angstrom": {"mean": 1.843, "standard_error": 0.008, "cells": 6}, "formation_energy_ev_per_atom": {"mean": -2.787, "standard_error": 0.006, "cells": 6}, "reuss_lower_bound_on_youngs_modulus_gpa": 56.863, "neighbours": {"Al": {"O": {"number": 4.139, "median_distance_angstrom": 1.763}}, "Ca": {"O": {"number": 6.125, "median_distance_angstrom": 2.437}}, "Ge": {"O": {"number": 4.116, "median_distance_angstrom": 1.762}}, "O": {"Al": {"number": 0.396, "median_distance_angstrom": 1.763}, "Ca": {"number": 0.521, "median_distance_angstrom": 2.437}, "Ge": {"number": 0.471, "median_distance_angstrom": 1.762}, "Si": {"number": 1.088, "median_distance_angstrom": 1.623}}, "Si": {"O": {"number": 4.01, "median_distance_angstrom": 1.623}}}, "spectrum": {"note": "Near and below the gap it includes the defect states that so fast a quench leaves.", "photon_energy_ev": [4.6, 5.1, 5.6, 6.1, 6.6, 7.1, 7.6, 8.1, 8.6], "epsilon_2": [0.0, 0.006, 0.032, 0.079, 0.171, 0.377, 0.591, 0.76, 0.922]}, "notes_on_the_results": {"remarks": ["HSE06's highest filled and lowest empty levels at Γ, which may be a defect's, lie 5.10, 4.72, 5.37, 4.72 eV apart in the cells. It puts the six levels on each side of the gap 1.26 eV further apart, on average, than r²SCAN does.", "Tauc's line is fitted to the cells' mean r²SCAN spectrum of independent electrons, raised by that much, where α is 30,000 to 200,000 cm⁻¹. α first reaches 10,000 cm⁻¹ at 5.90 eV and 100,000 cm⁻¹ at 7.30 eV.", "The cells' own indices are 1.582, 1.585, 1.575, 1.572, and those cells' mean density is 2.855 g/cm³."]}, "run_times": ["melt and quench on the learned potential PET-MAD-S 1.6 (with VASP's single points, to correct its pressure), 6 runs (97 to 100 atoms): 4,490 to 6,568 s each on 4 vCPUs (AMD EPYC, Intel Xeon).", "r²SCAN+rVV10 relaxation in VASP, 6 runs (97 to 100 atoms): 379 to 1,520 s each on 16 vCPUs (AMD EPYC, Intel Xeon).", "r²SCAN response to a field in VASP, 4 runs (97 to 99 atoms): 1,284 to 2,592 s each on 16 vCPUs (AMD EPYC, Intel Xeon).", "r²SCAN response to a field in VASP (again, by damped steps, as the Born charges had missed their sum rule), 2 runs (97 atoms): 1,370 to 2,279 s each on 16 vCPUs (AMD EPYC, Intel Xeon).", "r²SCAN+rVV10 force constants in VASP, 4 runs (97 to 99 atoms): 1,025 to 1,578 s each on 16 vCPUs (AMD EPYC, Intel Xeon).", "r²SCAN+rVV10 elastic constants in VASP, 6 runs (97 to 100 atoms): 1,609 to 2,922 s each on 16 vCPUs (AMD EPYC, Intel Xeon).", "HSE06 levels in VASP, 4 runs (97 to 99 atoms): 178 to 312 s each on 16 vCPUs (AMD EPYC, Intel Xeon).", "r²SCAN optical spectrum in VASP, 4 runs (97 to 99 atoms): 532 to 893 s each on 16 vCPUs (AMD EPYC)."]}